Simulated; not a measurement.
{"title": "Ga dissolved in Mo₂C", "series": ["Ga in conducting carbides, between the sites", "Ga in conducting carbides, on a metal's site", "Ga in conducting carbides, on a non-metal's site", "Guests in Mo₂C, between the sites", "Guests in Mo₂C, on the C site", "Guests in Mo₂C, on the Mo site"], "method": "Plane-wave PAW DFT in our DFT code, in a neutral periodic cell of the ideal crystal, of fixed size, at 0 K, with no zero-point energy or spin–orbit coupling. The learned potential PET-OMat-S 1.0 proposed starting structures, and gives none of the values. r²SCAN relaxed them with quicker settings: a 2×2×2 k-mesh, a smearing of 0.2 eV, coarser grids, larger cores for a host's late metals, and plane waves that fade out around 390 eV. r²SCAN's energies are single points at those structures, on a 6×6×5 mesh (interpolated from a coarser one) with that cutoff at 450 eV and a search for lower electronic and magnetic states, and are extrapolated from a smearing of 0.1 eV to none. PBEsol, RPBE and optB86b-vdW gave single points on the coarse mesh, with spin only where r²SCAN has moments and with those structures stretched to each one's own lattice, and take r²SCAN's correction for the mesh.", "definitions": "A solution energy is that of putting one guest atom in the crystal, and is positive where that costs energy. The guest comes from orthorhombic (α) Ga. A removed host atom goes to a reservoir at either of two limits. Each is where the host meets that pure element (body-centred cubic Mo; diamond) or, if that comes first, where the other element's vacancies cost nothing. Each method has its own limits, which are named as in r²SCAN. These are outer bounds, which ignore antisites, the host's other compounds and any that the guest would form. A relaxation volume is by how much the defect would swell the crystal at a fixed shape (which the bulk modulus also assumes), from the cell's pressure. The strain energy is roughly what that swelling would take off the solution energy, and hasn't been taken off. A route's highest saddle includes the making of any vacancy, and so is its activation energy in equilibrium, along its easiest direction. Routes and sites that aren't listed aren't compared, and may be lower.", "known_errors": "These solution energies haven't been checked against measurements. Interstitials' barriers in compounds haven't been checked against measurements. In compounds, activation energies were on average 51% off the measured ones, and 9 of 10 were too high. That misses our mark for the values. In tests, a final mesh 1.6 times as dense moved 9 solution energies by 0.03 eV on average (0.9% of their size, and 0.06 eV at most). Cells of twice the size moved 15 solution energies by 0.05 eV on average (1.4% of their size, and 0.19 eV at most). VASP in our DFT code's place moved 9 solution energies by 0.01 eV on average (0.3% of their size, and 0.03 eV at most).", "host": {"name": "Mo₂C", "structure": "anti-α-PbO₂ type", "space_group": "Pbcn (60)", "r²SCAN lattice constants, Å": [4.725, 6.052, 5.209], "r²SCAN bulk modulus, GPa": 308, "supercell": "144 sites, at least 12.05 Å from their images", "formation energy, eV per atom": {"r²SCAN": -0.17, "PBEsol": -0.2, "RPBE": -0.18, "optB86b-vdW": -0.19}, "r²SCAN mean Bader charges, e": {"Mo": 0.8, "C": -1.61}, "r²SCAN chemical potentials, in eV from the pure elements'": {"Mo-rich": {"Mo": 0.0, "C": -0.51}, "C-rich": {"Mo": -0.25, "C": 0.0}}}, "sites": {"on the Mo site": {"solution energy, eV": {"against pure Mo": {"r²SCAN": 1.74, "PBEsol": 1.8, "RPBE": 1.8, "optB86b-vdW": 1.82}, "Mo-rich": {"r²SCAN": 1.74, "PBEsol": 1.8, "RPBE": 1.8, "optB86b-vdW": 1.82}, "C-rich": {"r²SCAN": 1.48, "PBEsol": 1.49, "RPBE": 1.53, "optB86b-vdW": 1.54}}, "agreement": "r²SCAN, PBEsol, RPBE and optB86b-vdW put its value against pure Mo from 1.74 to 1.82 eV, a spread of 5% of r²SCAN's value.", "in r²SCAN": {"guest's nearest atoms' distances, Å": {"C": [2.16, 2.17, 2.19], "Mo": [2.69, 2.81]}, "guest's Bader charge, e": 0.71, "guest's Bader volume, Å³": 11.7, "guest's moment, μB": 0.0, "relaxation volume, Å³": -0.3, "those distances in the perfect crystal, Å": {"C": [2.1, 2.1, 2.13]}, "guest's distance from the site, Å": 0.23, "largest move of a host atom, Å": 0.05, "strain energy of the fixed cell, eV": 0.0, "atoms around the guest (x y z from it, Å)": "C -1.37 -0.14 1.66; C -1.40 1.37 -0.94; C 0.98 -1.71 -0.97; Mo 2.16 1.38 0.80; Mo 2.12 -0.13 -1.84; Mo 2.18 -1.68 0.74; Mo -0.20 1.33 2.55; Mo -0.24 2.91 -0.05; Mo -0.21 1.36 -2.65; Mo -2.58 1.37 0.79; Mo -0.25 -1.70 2.59; Mo -2.52 -1.66 0.79; Mo -0.21 -3.16 -0.06; Mo -0.21 -1.70 -2.67; Mo -2.61 -0.08 -1.83; C 0.96 2.91 1.67"}}, "on the C site": {"solution energy, eV": {"against pure C": {"r²SCAN": 4.5, "PBEsol": 4.66, "RPBE": 4.57, "optB86b-vdW": 4.56}, "Mo-rich": {"r²SCAN": 3.99, "PBEsol": 4.05, "RPBE": 4.02, "optB86b-vdW": 4.0}, "C-rich": {"r²SCAN": 4.5, "PBEsol": 4.66, "RPBE": 4.57, "optB86b-vdW": 4.56}}, "agreement": "r²SCAN, PBEsol, RPBE and optB86b-vdW put its value against pure C from 4.50 to 4.66 eV, a spread of 4% of r²SCAN's value.", "in r²SCAN": {"guest's nearest atoms' distances, Å": {"Mo": [2.35, 2.35, 2.37, 2.37, 2.38, 2.38], "C": [3.03, 3.03]}, "guest's Bader charge, e": -0.62, "guest's Bader volume, Å³": 13.9, "guest's moment, μB": 0.0, "relaxation volume, Å³": 14.0, "those distances in the perfect crystal, Å": {"Mo": [2.1, 2.1, 2.1, 2.1, 2.13, 2.13]}, "guest's distance from the site, Å": 0.07, "largest move of a host atom, Å": 0.32, "strain energy of the fixed cell, eV": 0.11, "atoms around the guest (x y z from it, Å)": "Mo -1.40 1.53 1.11; Mo 1.41 1.53 -1.10; Mo -1.35 0.02 -1.94; Mo 1.35 0.02 1.94; Mo -1.19 -1.80 1.01; Mo 1.19 -1.80 -1.01; C 0.02 1.45 -2.66; C -0.01 1.45 2.66"}}, "added, as an interstitial": {"solution energy, eV": {"r²SCAN": 4.54, "PBEsol": 4.5, "RPBE": 4.63, "optB86b-vdW": 4.44}, "agreement": "r²SCAN, PBEsol, RPBE and optB86b-vdW put it from 4.44 to 4.63 eV, a spread of 4% of r²SCAN's value.", "in r²SCAN": {"form": "The guest lies off the sites, 2.07 Å from the nearest.", "guest's nearest atoms' distances, Å": {"C": [2.36, 2.37, 3.01, 3.05, 3.05], "Mo": [2.37, 2.37, 2.38, 2.38, 2.41, 2.41]}, "guest's Bader charge, e": -0.1, "guest's Bader volume, Å³": 11.8, "guest's moment, μB": 0.0, "relaxation volume, Å³": 15.2, "atoms around the guest (x y z from it, Å)": "C -2.36 0.03 0.00; C 2.37 0.03 0.00; Mo 1.35 -0.07 1.95; Mo -1.34 -0.07 -1.95; Mo -1.33 1.76 0.90; Mo 1.33 1.76 -0.90; Mo 1.36 -1.72 -1.01; Mo -1.36 -1.72 1.01; C 0.00 -3.01 0.00; C -0.03 -1.52 2.64; C 0.03 -1.52 -2.64; C 0.00 3.14 0.00", "strain energy of the fixed cell, eV": 0.13}}}, "compared": {"Mo-rich": {"lowest of these sites": {"r²SCAN": "Mo site", "PBEsol": "Mo site", "RPBE": "Mo site", "optB86b-vdW": "Mo site"}, "each route's highest saddle over the guest on its lowest site, eV": {"as an interstitial": {"r²SCAN": 4.17, "PBEsol": 4.07, "RPBE": 4.09, "optB86b-vdW": 3.93}, "by Mo vacancies": {"r²SCAN": 4.95, "PBEsol": 5.48, "RPBE": 4.91, "optB86b-vdW": 5.24}}, "lowest of these routes": {"r²SCAN": "as an interstitial", "PBEsol": "as an interstitial", "RPBE": "as an interstitial", "optB86b-vdW": "as an interstitial"}}, "C-rich": {"lowest of these sites": {"r²SCAN": "Mo site", "PBEsol": "Mo site", "RPBE": "Mo site", "optB86b-vdW": "Mo site"}, "each route's highest saddle over the guest on its lowest site, eV": {"as an interstitial": {"r²SCAN": 4.42, "PBEsol": 4.38, "RPBE": 4.36, "optB86b-vdW": 4.21}, "by Mo vacancies": {"r²SCAN": 4.7, "PBEsol": 5.17, "RPBE": 4.63, "optB86b-vdW": 4.96}}, "lowest of these routes": {"r²SCAN": "as an interstitial", "PBEsol": "as an interstitial", "RPBE": "as an interstitial", "optB86b-vdW": "as an interstitial"}}}, "run_times": ["r²SCAN relaxation of the perfect supercell, in our DFT code (144 atoms): 133 s on 16 vCPUs (AMD EPYC).", "r²SCAN single points at the full cutoff, on the fine mesh with a search for lower electronic states, and on the coarse mesh, in our DFT code (144 atoms): 696 s on 32 vCPUs (AMD EPYC).", "single points in PBEsol, RPBE, optB86b-vdW, in our DFT code (144 atoms): 395 s on 8 vCPUs (AMD EPYC).", "relaxations of a reference crystal or molecule in each functional, in our DFT code, 8 runs (1 to 12 atoms): 5 to 183 s each on 8 vCPUs (AMD EPYC, Intel Xeon).", "a search for single sites' forms with the learned potential PET-OMat-S 1.0, which only proposes structures, 2 runs (144 atoms): 73 to 113 s each on 4 vCPUs (AMD EPYC).", "r²SCAN relaxations of one site, in our DFT code, 2 runs (144 atoms): 230 to 235 s each on 8 vCPUs (AMD EPYC 9755).", "r²SCAN single points at the full cutoff, on the fine mesh with a search for lower electronic states, and on the coarse mesh, in our DFT code, 5 runs (144 to 145 atoms): 41 to 54 s each on one H100.", "single points in PBEsol, RPBE, optB86b-vdW, in our DFT code, 3 runs (144 to 145 atoms): 12 to 22 s each on one H100.", "a search for forms and paths with the learned potential PET-OMat-S 1.0, which only proposes structures (145 atoms): 1,848 s on 8 vCPUs (AMD EPYC).", "a stretch of the search for the lowest path, which is many r²SCAN relaxations and elastic bands, in our DFT code (145 atoms): 258 s on one H100."]}